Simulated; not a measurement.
{"formula": "Pd9PtCu2", "space_group": "P4/mmm", "property": "relaxed structure and formation energy", "method": {"name": "r²SCAN", "program": "dft", "known_error": "On alloys and other crystals with few anions or none in our tests, it missed measured formation enthalpies by 0.05 eV per atom and volumes by 1.5% on average. Its competing phases and elements may have used any of our builds. Put on one zero, their energies agreed within 0.13 meV per atom in nine of ten, but about one magnetic run in fifty ended in another state."}, "notes": ["A learned potential took the relaxation's first steps, and DFT finished it. No distortion of lower symmetry was looked for, except any that an order of spins or orbitals brings, so the crystal may be unstable against one.", "The values with spin–orbit coupling rest on a further run, with no atom moved and the spins started along c. All the others leave it out.", "The hull is built from a list of measured and predicted phases of these elements, in the same method. Most of those were relaxed by a learned potential and then loosely by DFT, which in a few left the potential's cell as it was.", "In our tests the cohesive energies of 22 transition metals missed by 0.4 eV per atom on average, and a compound carries its elements' errors in proportion.", "The states at the Fermi level are averaged over about 0.1 eV.", "A label such as Pd1 counts that element's sites, in the structure's order.", "The formation energy is relative to fcc Pd (ferromagnetic in r²SCAN, unlike the real metal; the moments lower that metal by about 10 meV per Pd atom), fcc Pt and fcc Cu.", "Our list of phases has no other structure of this formula, so none was compared."], "caution": "Some of these results are doubtful; see the notes after them.", "values": {"formation_energy_eV_per_atom": -0.041, "energy_above_hull_meV_per_atom": 13, "cohesive_energy_eV_per_atom": 4.24, "band_gap_eV": 0.0, "states_at_fermi_level_per_eV_per_atom": 1.33, "unenhanced_sommerfeld_coefficient_mJ_per_K2_per_mol_of_atoms": 3.12, "density_g_per_cm3": 12.27, "volume_Å3_per_atom": 14.44, "magnetic_order": "ferromagnetic", "kind_of_order_is_decided_in_this_method": false, "net_moment_μB_per_formula_unit": 1.84, "formation_energy_with_spin_orbit_eV_per_atom": -0.043, "band_gap_with_spin_orbit_eV": 0.0, "dimensions_of_bonding": 3, "is_polar": false, "nearest_neighbours_Å": {"Pd–Cu": 2.71, "Pd–Pd": 2.71, "Pd–Pt": 2.73}, "neighbours": {"Pd1": "4 Pt at 2.73 Å and 8 Pd at 2.78 Å [cuboctahedron]", "Pd2": "8 Pd (4 at 2.71 and 4 at 2.73 Å) and 4 Cu at 2.71 Å [cuboctahedron]", "Pd3": "8 Pd at 2.71 Å and 4 Cu at 2.73 Å [cuboctahedron]", "Pd4": "2 Cu at 2.71 Å, 8 Pd (2 at 2.71, 4 at 2.73 and 2 at 2.78 Å) and 2 Pt at 2.78 Å [cuboctahedron]", "Pt": "12 Pd (4 at 2.73 and 8 at 2.78 Å) [cuboctahedron]", "Cu": "12 Pd (8 at 2.71 and 4 at 2.73 Å) [cuboctahedron]"}, "shortest_distances_of_other_pairs_Å": {"Cu–Cu": 3.8, "Pt–Pt": 3.86, "Pt–Cu": 3.9}, "lowest_mixture_of_other_formulas": [{"formula": "Pd6PtCu", "space_group": "Fm-3m", "share_of_atoms": 0.667, "formation_energy_eV_per_atom": -0.051, "structure_is_from": "OQMD"}, {"formula": "PdCu", "space_group": "Pm-3m", "share_of_atoms": 0.167, "formation_energy_eV_per_atom": -0.124, "structure_is_from": "the Materials Project"}, {"formula": "Pd", "share_of_atoms": 0.167}], "energy_above_that_mixture_meV_per_atom": 13}, "structure": {"cell": {"a": 3.865, "c": 11.599}, "sites": [["Pd", "1a", 0, 0, 0], ["Pd", "2e", 0, 0.5, 0.5], ["Pd", "2g", 0, 0, 0.3367], ["Pd", "4i", 0, 0.5, 0.1725], ["Pt", "1c", 0.5, 0.5, 0], ["Cu", "2h", 0.5, 0.5, 0.3363]], "relaxed_in": "r²SCAN", "before_relaxation": {"source": "a calculated one from the Alexandria database", "space_group": "P4/mmm", "cell": {"a": 3.902, "c": 11.77}, "sites": [["Pd", "1a", 0, 0, 0], ["Pd", "2e", 0, 0.5, 0.5], ["Pd", "2g", 0, 0, 0.3367], ["Pd", "4i", 0, 0.5, 0.1722], ["Pt", "1c", 0.5, 0.5, 0], ["Cu", "2h", 0.5, 0.5, 0.3361]]}}, "notes_on_the_results": {"notes": ["The relaxed crystal is itself among the listed phases, one from Alexandria.", "The magnetic order is undecided, since the lowest states are too close to rank with confidence. DFT often gives a metal weak moments that the real one lacks, so this one's may not be real.", "Its states at the Fermi level have no value with spin–orbit coupling, since the ground state and the further runs with it and without it don't all have the same net moment, which may or may not be the coupling's doing.", "Spin–orbit coupling takes its largest spin moment from 0.40 to 0.25 μB."]}, "run_times": {"relaxation_and_ground_state": ["The learned potential PET-MAD, first guess at the structure, which DFT may not use (12 atoms): 14 s on 4 vCPUs (AMD EPYC).", "r²SCAN single point, 12 runs (12 atoms): from 13 s (256 k-points, light settings) to 27 s (256 k-points, spin-polarised, light settings) on 4 vCPUs (AMD EPYC), summing to 4.5 min.", "r²SCAN single point (12 atoms, 486 k-points, spin-polarised): 18 s on 16 vCPUs (AMD EPYC).", "r²SCAN relaxation, 4 runs (12 atoms): from 14 s (256 k-points, 5 steps) to 25 s (486 k-points, spin-polarised, 4 steps) on 16 vCPUs (AMD EPYC), summing to 72 s.", "r²SCAN single point with band energies (12 atoms, 486 k-points, bands at 126 k-points, spin-polarised): 24 s on 16 vCPUs (AMD EPYC).", "r²SCAN single point with density of states (12 atoms, 128 k-points, 1,024-point k-mesh for the density of states, spin-polarised): 19 s on 16 vCPUs (AMD EPYC).", "r²SCAN+SOC single point with density of states (12 atoms, 128 k-points, 1,024-point k-mesh for the density of states): 56 s on 16 vCPUs (AMD EPYC).", "Together these used 69 vCPU-minutes."]}}